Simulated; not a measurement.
{"formula": "Ba2NiRuO6", "space_group": "Fm-3m", "property": "band gap", "method": {"name": "HSE06, without phonons or spin–orbit coupling", "program": "The DFT code, with its own PAW data", "known_error": "In our tests on 44 magnetic insulators of 3d metals, HSE06 missed the measured gap, mostly an edge of absorption, by 0.7 eV on average, and was usually too wide."}, "notes": ["An atomic sphere holds only a third to three quarters of a 4d or 5d ion's spin.", "The remaining notes are on the crystal's structure and ground state.", "r²SCAN+U can choose the wrong magnetic order, or give one to a crystal that really has none."], "caution": "Some of these results are doubtful; see the notes after them.", "structure": {"cell": {"a": 8.025}, "sites": [["Ba", "8c", 0.25, 0.25, 0.25], ["Ni", "4a", 0, 0, 0], ["Ru", "4b", 0.5, 0.5, 0.5], ["O", "24e", 0.2597, 0, 0]], "relaxed_in": "r²SCAN+U (U = 2.4 eV on Ni)", "starting_structure": "a calculated one from the Alexandria database"}, "values": {"band_gap_eV": 0.84, "gap_type": null, "least_direct_gap_eV": null, "sizes_of_the_largest_moments_within_atomic_spheres_μB": {"Ni": 1.77, "Ru": 1.22, "O": 0.13}}, "ground_state": {"method": "r²SCAN+U", "program": "dft", "energy_above_hull_meV_per_atom": 21, "band_gap_eV": 0.0, "magnetic_order": "ferromagnetic"}, "notes_on_the_results": {"notes": ["By itself the majority spin has a gap of 0.84 eV, and the minority spin one of 1.86.", "The band edges were sought over the whole zone, but the least direct gap wasn't.", "HSE06's state is the lowest that the DFT code found in a search among other orbitals, spin states and valences, in the ground state's cell and magnetic order.", "It lies 27 meV per atom below the state that HSE06 reaches without a search, which has no gap.", "Its electrons have less symmetry than the structure, which wasn't relaxed in that state.", "A distortion would probably widen the gap.", "The search can miss a lower state, and doesn't try orders of the charges or orbitals that need a larger cell.", "The gap is from a k-mesh of 125 points, and changes by under 1% on one of 343.", "HSE06 can hold up moments and open a false gap in a compound of a 4d or 5d metal that is really a metal, as many ruthenates and molybdates are.", "The structure was relaxed as a metal's, since r²SCAN+U leaves it no gap.", "The remaining notes are on the crystal's structure and ground state.", "Learned potentials relaxed some other structures of this formula and put them higher, and DFT didn't calculate them, so one may still be lower.", "The Ru ions lie on a symmetry axis and, by a rough count from the net moment, may have their d level partly filled. Uniform strains that split it led to no clearly lower state, but no run started from a Jahn–Teller distortion that alternates from ion to ion. So r²SCAN+U could have missed a gap that needs such a distortion, or an order of the orbitals or charges.", "The crystal comes out as a metal with its U, which suits insulators: a U favours moments, and an order of charges or orbitals that would open a gap can be missed.", "The ground state leaves out spin–orbit coupling, which is strong on Ru, and can change or remove the moments, and with them the order and any gap."]}, "run_times": {"this_property": ["HSE06 single point (10 atoms, 5×5×5 k-mesh, spin-polarised): 89 s on 16 vCPUs (Intel Xeon).", "HSE06 search for a lower state of the electrons (10 atoms, 5×5×5 k-mesh, spin-polarised): 25 min on 16 vCPUs (Intel Xeon).", "HSE06 single point with a search for the band edges (10 atoms, 5×5×5 k-mesh, spin-polarised): 52 s on 16 vCPUs (Intel Xeon).", "HSE06 single point with a search for the band edges, on a denser k-mesh (10 atoms, 7×7×7 k-mesh, spin-polarised): 2.5 min on 16 vCPUs (Intel Xeon).", "Together these used 7.9 vCPU-hours."]}}